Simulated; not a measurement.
{"formula": "LiCaMoF6", "space_group": "P4_2nm", "property": "magnetic ground state among collinear orders", "method": {"name": "r²SCAN+U (U = 2.7 eV on Mo)", "program": "dft", "known_error": "On oxides and halides with a U in our tests, it told rightly whether a magnet has a net moment or is an antiferromagnet in 158 of 184, missed measured ordered moments by 0.3 μB on average, and gave an order to 10 of 11 that really have none. Its competing phases and elements may have used any of our builds. Put on one zero, their energies agreed within 0.13 meV per atom in nine of ten, but about one magnetic run in fifty ended in another state."}, "notes": ["The moments are spins alone, and a site's is that within a sphere whose radius is about 0.4 of its atom's shortest bond. That holds only a third to three quarters of a 4d or 5d ion's spin.", "A label such as F2 counts that element's sites, in the structure's order.", "The gap in r²SCAN+U may be too narrow, but a U on Mo or W can also open a gap in a crystal that is really a metal."], "caution": "Some of these results are doubtful; see the notes after them.", "structure": {"cell": {"a": 4.926, "c": 9.927}, "sites": [["Li", "2a", 0, 0, 0], ["Ca", "2a", 0, 0, 0.3305], ["Mo", "2a", 0, 0, 0.6645], ["F", "4c", 0.1822, 0.1822, 0.8294], ["F", "4c", 0.2001, 0.2001, 0.5098], ["F", "4c", 0.2032, 0.2032, 0.1563]], "relaxed_in": "r²SCAN+U (U = 2.7 eV on Mo)", "starting_structure": "a calculated one from the Alexandria database"}, "values": {"magnetic_order": "ferromagnetic", "kind_of_order_is_decided_in_this_method": false, "net_moment_μB_per_formula_unit": 3.0, "magnetisation_T": 0.29, "site_moments_μB": {"Mo": 1.76, "F2": 0.03}, "list_of_orders": [{"order": "spins opposed in none of the Mo–Mo pairs at 4.93 Å and all at 6.06 Å", "energy_meV_per_magnetic_atom": 0.0}, {"order": "spins opposed in none of the Mo–Mo pairs at 4.93 Å and half at 6.06 Å", "energy_meV_per_magnetic_atom": 0.0}, {"order": "parallel spins", "energy_meV_per_magnetic_atom": 0}, {"order": "spins opposed in half of the Mo–Mo pairs at 4.93 Å and half at 6.06 Å", "energy_meV_per_magnetic_atom": 0.1}, {"order": "spins opposed in all of the Mo–Mo pairs at 4.93 Å and half at 6.06 Å", "energy_meV_per_magnetic_atom": 0.2}]}, "ground_state": {"method": "r²SCAN+U", "program": "dft", "energy_above_hull_meV_per_atom": 24}, "notes_on_the_results": {"notes": ["By their coarse meshes of k-points, the list's energies can be several meV off.", "The lowest orders that were compared lie within 1 meV per magnetic atom of each other, so in this method the crystal would order only below about 10 K, if at all, unless other pairs of spins couple more strongly.", "The magnetic order is undecided, since the lowest states are too close to rank with confidence. One of them has opposed spins and no net moment, and the values are for another.", "This is the lowest state found from eight collinear starts. The list's distances and energies, per Mo, are from rougher runs with fewer k-points, on the structure relaxed from parallel spins. With the full k-points, and relaxed only where that promised a gain, the best other state lies within 0.1 meV per Mo of it. In the rougher runs, an opposed order at +0.2 meV per Mo has a gap in r²SCAN+U that is 0.10 eV wider than parallel spins'. The list leaves out the state without moments, which lies at +2963."]}}